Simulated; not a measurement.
{"material": "amorphous C₉₄Si₆ at 2.168 g/cm³", "family": "covalent amorphous films", "design": {"base": "C", "second": "Si", "second_percent": 6, "third": null, "third_percent": 0, "fourth": null, "fourth_percent": 0, "packing": 66}, "nominal_atomic_percent": {"C": 94.0, "Si": 6.0}, "method": "One cell of this glass, which learned potentials quenched from the melt and DFT then relaxed. One cell's values scatter about the glass's. Springs hindered gas molecules from forming while it was hot, and where there is Si they also hinder any O from bonding to C or H. The density is an input. So fast a quench leaves far more dangling bonds than a real film has, and the composition may really crystallise or unmix. VASP then calculated the cells in r²SCAN+rVV10 at one k-point, without spin. A cell counts as relaxed if no force is over 0.15 eV/Å. A learned potential proposes how the ions follow a strain or a field, and directions in which it slides are pinned. That can leave one cell's modulus a fifth too high. The moduli are Voigt's averages, an upper bound. Neighbours are counted within 0.4 Å of the sum of their covalent radii but not across four-membered rings, and their means are over the atoms other than hydrogen. The mean bond length averages each kind of bond's median, and leaves out bonds to hydrogen. The formation energy is from the elements' crystals and molecules, whose runs had their own cutoff and k-meshes, with no correction. The electrons' responses are plain r²SCAN's. The spectrum is of independent electrons on a finer mesh, with the empty bands raised by HSE06's shift. The index is at 633 nm, from ε∞ in a finite field, with that spectrum's dispersion. A defect's absorption can pull a cell's index below √ε∞.", "check_against_measurements": {"summary": "Against measurements on deposited films, at their measured densities, this method's mean error, and its root-mean-square error in a change, were: Young's modulus 15% high and 31% (9 cases, and 4 with no value); index 31% high and 76% (10 cases, and 7 with no value); dielectric constant κ 4% low and 23% (13 cases, and 1 with no value). Over amorphous materials of all sorts, they were 1% high and 2% for 50 bond lengths, and 1% high and 13% for 53 coordination numbers. The index did no better than predicting no change. No formation energy or thermal conductivity was compared.", "properties": {"Young's modulus": {"bar": "missed, with an error in a change of 31%, against a bar of 22% and 143% for predicting no change", "least_change_taken_as_resolved": "37%"}, "dielectric constant κ": {"bar": "missed, with an error in a change of 23%, against a bar of 15% and 40% for predicting no change", "least_change_taken_as_resolved": "27%"}, "mean bond length": {"bar": "missed, with an error in a change of 2.7% among films, against a bar of 2% and 22% for predicting no change", "least_change_taken_as_resolved": "4%"}, "mean coordination number": {"bar": "missed, with an error in a change of 13% (15% among films), against a bar of 10% and 69% for predicting no change", "least_change_taken_as_resolved": "17%"}}, "failed": {"refractive index": "an error in a change of 76%, against a bar of 3.5% and 18% for predicting no change"}}, "atoms_in_the_cell": {"C": 94, "Si": 6}, "density_g_per_cm3": 2.168, "youngs_modulus_gpa": 205.024, "mean_coordination": 3.1, "mean_bond_length_angstrom": 1.484, "formation_energy_ev_per_atom": 0.625, "pressure_gpa": -0.533, "bulk_modulus_gpa": 129.204, "shear_modulus_gpa": 82.97, "hse06_gap_between_levels_at_gamma_ev": 0.242, "failures": ["It gave no response to a field. Its gap in r²SCAN is under 0.25 eV, which is too narrow for a finite field."], "structure_from_the_learned_potential": {"cubic_cell_side_angstrom": 9.979, "positions_angstrom": {"C": [[6.795, 2.778, 3.767], [7.216, 2.329, 5.953], [1.642, 2.788, 1.989], [9.905, 6.265, 8.739], [6.657, 8.158, 8.821], [0.19, 0.633, 2.773], [8.288, 3.792, 7.459], [4.587, 2.787, 6.127], [7.922, 7.714, 3.257], [8.201, 3.323, 0.782], [7.276, 4.36, 0.726], [0.383, 2.55, 1.493], [0.985, 7.247, 8.509], [2.82, 8.373, 6.64], [6.024, 4.024, 0.247], [3.028, 7.071, 0.33], [5.039, 6.148, 1.336], [5.151, 4.561, 4.252], [5.944, 3.636, 3.488], [3.643, 8.648, 5.549], [0.974, 9.564, 5.454], [4.355, 2.564, 1.016], [5.751, 9.916, 1.882], [2.421, 1.64, 2.384], [5.559, 1.314, 7.626], [4.124, 1.402, 7.942], [4.3, 3.852, 5.283], [3.272, 4.602, 2.087], [7.449, 5.521, 1.575], [9.139, 8.445, 7.378], [3.541, 2.365, 7.056], [1.774, 6.164, 4.124], [2.372, 7.394, 8.983], [9.447, 3.582, 1.322], [8.702, 0.955, 0.74], [4.204, 9.72, 3.57], [1.896, 0.064, 4.447], [1.522, 0.75, 3.221], [7.217, 5.194, 5.693], [5.263, 7.636, 9.318], [8.289, 9.678, 0.246], [6.226, 8.884, 2.903], [6.422, 6.459, 1.782], [5.802, 2.074, 6.462], [7.575, 8.999, 3.924], [6.817, 7.591, 2.48], [1.468, 8.777, 6.544], [5.012, 4.803, 0.714], [8.964, 8.458, 0.456], [0.712, 5.86, 5.018], [1.978, 4.138, 2.229], [3.19, 9.571, 4.567], [7.476, 3.846, 6.35], [5.045, 8.101, 5.127], [2.193, 2.917, 7.043], [8.46, 5.848, 5.741], [1.468, 6.526, 2.608], [3.744, 1.531, 1.899], [7.595, 1.948, 4.513], [8.997, 6.744, 3.287], [2.01, 4.122, 6.237], [6.979, 9.595, 9.409], [3.076, 4.527, 5.409], [1.01, 5.104, 2.294], [7.38, 8.859, 5.507], [4.059, 3.948, 1.215], [7.857, 2.019, 0.45], [6.03, 5.576, 4.998], [9.834, 8.067, 1.385], [5.168, 8.831, 3.848], [9.583, 9.749, 5.375], [2.702, 6.754, 1.707], [4.508, 7.066, 0.304], [0.238, 7.36, 2.416], [4.551, 0.481, 2.396], [0.564, 8.254, 7.493], [6.189, 8.449, 6.088], [8.651, 5.66, 2.277], [3.866, 6.001, 2.336], [5.187, 6.632, 4.725], [5.554, 2.631, 0.315], [9.821, 1.243, 1.543], [4.236, 5.839, 3.822], [4.664, 7.947, 8.099], [6.486, 1.59, 0.012], [0.892, 4.961, 6.138], [9.337, 6.255, 4.727], [8.654, 9.057, 6.195], [9.689, 4.802, 1.96], [3.266, 7.856, 7.907], [6.748, 0.99, 8.524], [5.89, 8.268, 7.452], [6.22, 0.229, 0.588], [2.968, 5.602, 4.513]], "Si": [[2.957, 0.536, 9.074], [9.459, 5.189, 7.309], [8.731, 0.502, 3.973], [1.032, 1.796, 7.935], [8.503, 7.517, 8.853], [8.312, 1.928, 7.556]]}}, "structure_relaxed_by_dft": {"cubic_cell_side_angstrom": 9.979, "positions_angstrom": {"C": [[6.802, 2.762, 3.687], [7.205, 2.315, 5.913], [1.649, 2.798, 2.058], [9.895, 6.218, 8.797], [6.64, 8.158, 8.826], [0.213, 0.609, 2.759], [8.295, 3.771, 7.44], [4.6, 2.772, 6.098], [7.918, 7.706, 3.285], [8.229, 3.34, 0.752], [7.307, 4.381, 0.694], [0.386, 2.552, 1.541], [0.978, 7.242, 8.513], [2.808, 8.381, 6.666], [6.03, 4.027, 0.239], [3.004, 7.078, 0.34], [5.044, 6.154, 1.318], [5.15, 4.57, 4.248], [5.923, 3.612, 3.484], [3.636, 8.664, 5.567], [0.97, 9.607, 5.497], [4.335, 2.576, 0.998], [5.779, 9.941, 1.908], [2.443, 1.675, 2.452], [5.562, 1.289, 7.61], [4.124, 1.362, 7.908], [4.297, 3.85, 5.265], [3.292, 4.627, 2.047], [7.46, 5.526, 1.561], [9.131, 8.401, 7.379], [3.549, 2.33, 7.011], [1.78, 6.196, 4.149], [2.348, 7.373, 8.983], [9.472, 3.591, 1.319], [8.716, 0.957, 0.728], [4.206, 9.739, 3.594], [1.895, 0.122, 4.498], [1.535, 0.782, 3.263], [7.217, 5.188, 5.674], [5.25, 7.669, 9.332], [8.293, 9.677, 0.25], [6.234, 8.886, 2.924], [6.425, 6.459, 1.781], [5.804, 2.053, 6.42], [7.54, 8.991, 3.937], [6.823, 7.592, 2.49], [1.458, 8.788, 6.571], [5.015, 4.822, 0.66], [8.95, 8.443, 0.471], [0.711, 5.859, 5.028], [2.006, 4.147, 2.26], [3.199, 9.612, 4.608], [7.494, 3.835, 6.307], [5.025, 8.102, 5.144], [2.197, 2.867, 6.982], [8.466, 5.838, 5.764], [1.473, 6.557, 2.639], [3.778, 1.589, 1.962], [7.625, 1.956, 4.441], [8.993, 6.734, 3.308], [2.0, 4.085, 6.215], [6.989, 9.6, 9.408], [3.073, 4.513, 5.391], [1.032, 5.121, 2.312], [7.357, 8.848, 5.508], [4.033, 3.975, 1.138], [7.876, 2.028, 0.441], [6.034, 5.59, 4.997], [9.819, 8.044, 1.393], [5.16, 8.831, 3.864], [9.567, 9.728, 5.379], [2.695, 6.807, 1.722], [4.495, 7.085, 0.306], [0.229, 7.369, 2.455], [4.586, 0.539, 2.443], [0.558, 8.222, 7.494], [6.173, 8.449, 6.094], [8.663, 5.663, 2.28], [3.865, 6.007, 2.323], [5.176, 6.642, 4.721], [5.56, 2.642, 0.334], [9.845, 1.236, 1.545], [4.241, 5.84, 3.815], [4.649, 7.952, 8.099], [6.5, 1.604, 0.049], [0.88, 4.922, 6.14], [9.342, 6.24, 4.737], [8.647, 9.014, 6.188], [9.718, 4.82, 1.954], [3.249, 7.855, 7.912], [6.754, 0.976, 8.501], [5.87, 8.265, 7.461], [6.231, 0.226, 0.605], [2.967, 5.613, 4.516]], "Si": [[3.005, 0.558, 9.118], [9.449, 5.188, 7.331], [8.735, 0.518, 3.951], [1.016, 1.701, 7.812], [8.478, 7.474, 8.883], [8.287, 1.905, 7.509]]}}, "run_times": ["melt and quenches on learned NEPs in LAMMPS, and an anneal on PET-MAD-S 1.6, 6 runs (100 atoms): 5,684 to 6,280 s each on 4 vCPUs (AMD EPYC).", "r²SCAN+rVV10 relaxation in VASP, 4 runs (100 atoms): 338 to 998 s each on 16 vCPUs (AMD EPYC, Intel Xeon).", "a step, with no result, 3 runs: 48 to 4,454 s each on 16 vCPUs (AMD EPYC, Intel Xeon).", "r²SCAN+rVV10 elastic constants in VASP, 4 runs (100 atoms): 522 to 857 s each on 16 vCPUs (AMD EPYC, Intel Xeon).", "HSE06 levels in VASP, 3 runs (100 atoms): 94 to 137 s each on 16 vCPUs (AMD EPYC).", "r²SCAN optical spectrum in VASP, 3 runs (100 atoms): 317 to 353 s each on 16 vCPUs (AMD EPYC)."]}